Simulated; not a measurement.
{"formula": "SrGaTaO5", "space_group": "C2/c", "property": "large polarons", "method": {"name": "r²SCAN, by Fröhlich's model and Feynman's solution of it, from the band masses, the Born charges and the vibrations at Γ", "program": "dft", "known_error": "In our tests on six simple semiconductors and halides, the electrons' coupling lay within 20% of the value that follows from measurements in five (listed by Devreese, arXiv:cond-mat/0004497) and was half of it in CuCl (whose measured phonon we took from memory), and holes, edges of d or f bands and compounds of Pb, Bi or Po weren't tested."}, "notes": ["Spin–orbit coupling is left out. Where an edge is made of the levels of Ta, other than s levels, it can change that carrier's mass severalfold, and the other values change with the mass.", "Masses are in electron masses, at the polar phonons' energy from each band edge, and α is the Fröhlich coupling. The model leaves out short-range forces, which can trap a carrier whatever its α.", "Here k is in the reciprocal vectors of the cell that is given.", "The remaining notes are on the crystal's structure and ground state.", "In a wide-gap oxide of Ti, V, Nb, Ta, Mo or W, the gap in r²SCAN is typically 0 to 15% below the measured edge of absorption, by our tests."], "caution": "Some of these results are doubtful; see the notes after them.", "values": {"electron_frohlich_coupling": 2.78, "electron_polaron_binding_meV": 197, "electron_polaron_mass_m_e": 1.5, "hole_frohlich_coupling": 5.4, "hole_polaron_binding_meV": 401, "hole_polaron_mass_m_e": null, "mean_longitudinal_polar_phonon_meV": 68}, "structure": {"cell": {"a": 6.912, "b": 9.239, "c": 7.482, "beta": 113.98}, "sites": [["Sr", "4e", 0, 0.3301, 0.25], ["Ga", "4e", 0, 0.6864, 0.25], ["Ta", "4a", 0, 0, 0], ["O", "4e", 0, 0.062, 0.25], ["O", "8f", 0.0961, 0.2008, 0.5999], ["O", "8f", 0.2003, 0.4402, 0.9129]], "relaxed_in": "r²SCAN", "starting_structure": "a calculated one from the Alexandria database"}, "ground_state": {"method": "r²SCAN", "program": "dft", "energy_above_hull_meV_per_atom": 0, "magnetic_order": "none"}, "notes_on_the_results": {"notes": ["ε∞ is 3.87 and ε₀ is 22.6, and 1/ε∞ − 1/ε₀, as a mean over directions, is 0.210. The longitudinal polar modes that screen most lie between 34 and 98 meV.", "Electrons, at Γ: the conductivity mass is 0.80, and α uses ⟨√m⟩² = 0.82. Summed over the polar modes, α is 2.78, and with a mean phonon of 68 meV the length √(ħ/2mω) is 8.2 Å. The polaron is bound by 197 meV, and its mass is 1.5.", "Holes, at a point near k = (0.3, 0, −0.16): the conductivity mass is 2.9, and α uses ⟨√m⟩² = 3.1. Summed over the polar modes, α is 5.40, and with a mean phonon of 68 meV the length √(ħ/2mω) is 4.2 Å. The polaron is bound by 401 meV, and its mass is 20. With the band's anisotropy, the coupling is taken to add to the polaron's mass as α = 6.05 would in a round band. By direction and band, the masses run from about 1.9 to 6.8 or more, so one mass stands for them only roughly. The polaron's mass counts as no value, since at so strong a coupling it rises steeply with any error in α, and the carrier may trap itself."]}, "run_times": {"this_property": ["r²SCAN DFPT Γ-point phonons, permittivity and Born charges with their ground state (16 atoms, 45 k-points, further k-points of its own for the field's response): 27 s on 16 vCPUs (AMD EPYC).", "r²SCAN single point with band energies, 2 runs (16 atoms, 45 k-points): 9 s (bands at 105 k-points) and 13 s (bands at 197 k-points) on 16 vCPUs (AMD EPYC).", "r²SCAN single point with band energies (16 atoms, 45 k-points, bands at 1 k-point): 8 s on 4 vCPUs (AMD EPYC).", "Together these used 14 vCPU-minutes."]}}